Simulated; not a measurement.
{"formula": "Zr5CoPb3", "space_group": "P6_3/mcm", "property": "magnetic ground state among collinear orders", "method": {"name": "r²SCAN", "program": "dft", "known_error": "On metals of V to Ni other than oxides and halides in our tests, it told rightly whether a magnet has a net moment or is an antiferromagnet in 82 of 96, made strong magnets' net moments 14% too large on average, and gave moments to 13 of 22 that have no magnetic order. Its competing phases and elements may have used any of our builds. Put on one zero, their energies agreed within 0.13 meV per atom in nine of ten, but about one magnetic run in fifty ended in another state."}, "notes": ["The moments are spins alone, and a site's is that within a sphere whose radius is about 0.4 of its atom's shortest bond.", "A label such as Zr1 counts that element's sites, in the structure's order.", "The values with spin–orbit coupling rest on a further run, with no atom moved and the spins started along c. All the others leave it out.", "The polarisation is averaged over about 0.1 eV.", "Moments that are too large can reverse the polarisation's sign, as they do in iron.", "In our tests r²SCAN made most magnetic metals' net moments too large, a few by over half. A weak moment can be several times too large, and even a large one may not be real."], "caution": "Some of these results are doubtful; see the notes after them.", "values": {"magnetic_order": "ferromagnetic", "kind_of_order_is_decided_in_this_method": true, "net_moment_μB_per_formula_unit": 0.62, "magnetisation_T": 0.037, "site_moments_μB": {"Zr1": -0.03, "Zr2": -0.13, "Co": 1.41}, "spin_polarisation_at_fermi_level_percent": 4, "with_spin_orbit": {"sizes_of_spin_moments_μB": {"Co": 1.34}, "net_spin_moment_μB_per_formula_unit": 0.46}, "without_it_on_the_same_k_points": {"sizes_of_spin_moments_μB": {"Co": 1.35}, "net_spin_moment_μB_per_formula_unit": 0.42}, "list_of_orders": [{"order": "parallel spins", "energy_meV_per_magnetic_atom": 0}, {"order": "spins opposed in none of the Co–Co pairs at 2.95 Å and 1/3 at 8.77 Å", "energy_meV_per_magnetic_atom": 10.4}, {"order": "spins opposed in none of the Co–Co pairs at 2.95 Å and 2/3 at 8.77 Å", "energy_meV_per_magnetic_atom": 20}, {"order": "spins opposed in half of the Co–Co pairs at 2.95 Å and 2/3 at 8.77 Å", "energy_meV_per_magnetic_atom": 43}, {"order": "spins opposed in all of the Co–Co pairs at 2.95 Å and none at 8.77 Å", "energy_meV_per_magnetic_atom": 50}]}, "structure": {"cell": {"a": 8.772, "c": 5.904}, "sites": [["Zr", "4d", "1/3", "2/3", 0], ["Zr", "6g", 0.2448, 0, 0.25], ["Co", "2b", 0, 0, 0], ["Pb", "6g", 0.6054, 0, 0.25]], "relaxed_in": "r²SCAN", "starting_structure": "a calculated one from the Open Quantum Materials Database"}, "ground_state": {"method": "r²SCAN", "program": "dft", "energy_above_hull_meV_per_atom": 0}, "notes_on_the_results": {"notes": ["By their coarse meshes of k-points, the list's energies can be several meV off.", "This is the lowest state found from eight collinear starts. The list's distances and energies, per Co, are from rougher runs with fewer k-points, on the structure relaxed from parallel spins. With the full k-points, and relaxed only where that promised a gain, the best other state of short period (spins opposed in none of the pairs at 2.95 Å and 2/3 at 8.77 Å) lies 22 meV per Co higher. An order that turns over less often, as with two layers up and two down, or unevenly, as with one spin in four, lies closer to parallel spins, at +10.7 meV per Co with the full k-points, but isn't counted as the best other state. The list leaves out further states, from +60 up."]}}